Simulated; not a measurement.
{"formula": "C8H12MnN2O4S", "space_group": "Pmc2_1", "property": "lattice thermal conductivity", "of": {"temperature_K": 600}, "method": {"name": "the phonons' Boltzmann equation by relaxation times, with three-phonon and isotope scattering but none by spins, and wave-like tunnelling between branches, on forces from r²SCAN+rVV10", "program": "The DFT code and phono3py 4.13, with our own scripts for the force constants", "known_error": "In our tests near 300 K, some in PBEsol, crystals that were too anharmonic for this method or had imaginary modes came out at 0.3 to 4 times the measured value."}, "notes": ["The forces are those of the antiferromagnetic state that was calculated, at 0 K. Heat that the spins carry is left out, and so is their scattering of phonons. That scattering would lower the lattice's part, above all where the spins are disordered. In our test at 300 K, MnF₂, MnO and MnTe, and NiO and Fe₂O₃ with a U, came out at 0.7 to 1.4 times their measured conductivities, but Cr₂O₃ at 3.4 times.", "Hydrogen's zero-point motion is large, and its effect on the force constants is left out. An element's sites are numbered in the order in which the structure lists them.", "Wavevectors q are in the reciprocal axes of the conventional cell.", "The remaining notes are on the crystal's structure and ground state.", "Without a U, the gap in r²SCAN+rVV10 of a compound with moments on an open d shell can be several times too narrow.", "r²SCAN+rVV10 can choose the wrong magnetic order, or give one to a crystal that really has none."], "caution": "Some of these results are doubtful; see the notes after them.", "structure": {"cell": {"a": 10.991, "b": 4.852, "c": 9.663}, "sites": [["N", "4c", 0.3374, 0.0652, 0], ["H", "2a", 0, 0.1215, 0.3566], ["H", "2a", 0, 0.3897, 0.7108], ["H", "4c", 0.1951, 0.4271, 0.1248], ["H", "4c", 0.2122, 0.1989, 0.4053], ["H", "4c", 0.2405, 0.111, 0.8181], ["H", "4c", 0.326, -0.0134, 0.6012], ["H", "4c", 0.3607, 0.2685, 0.0009], ["Mn", "2b", 0.5, 0.1445, 0.4194], ["C", "2a", 0, 0.0424, 0.9333], ["C", "2a", 0, 0.451, 0.1319], ["C", "4c", 0.1107, 0.143, 0.9818], ["C", "4c", 0.1102, 0.349, 0.0825], ["C", "4c", 0.2253, 0.0223, 0.9209], ["O", "2b", 0.5, 0.1188, 0.7422], ["O", "2b", 0.5, 0.4709, 0.5696], ["O", "4c", 0.3911, 0.4503, 0.2855], ["S", "2b", 0.5, 0.4218, 0.7218]], "relaxed_in": "r²SCAN+rVV10", "starting_structure": "a measured one from the Crystallography Open Database"}, "values": {"conductivity_W_per_m_K": null}, "ground_state": {"method": "r²SCAN+rVV10", "program": "dft", "energy_above_hull_meV_per_atom": 146, "magnetic_order": "antiferromagnetic"}, "notes_on_the_results": {"notes": ["The conductivity isn't settled, since the fitted force constants give imaginary phonons, among them one of 22i cm⁻¹ at q = (1/2, 1/2, 0) (in the Brillouin zone of Pmc2_1), with 35% of its kinetic energy on O (19% on O2 and 14% on O3), 26% on H, 25% on C (12% on C5) and 11% on N, so the crystal may be unstable at 0 K in this method, though the error from the fit or the k-points can be as large in a soft mode.", "With the imaginary modes simply left out, phono3py gives 3.8 W/(m K) at 600 K, as a mean over directions, with principal values from 2.1 to 5.1. That is by relaxation times and tunnelling, and without four-phonon scattering. It may be far off, and counts as no value. In our test in DFT, five real crystals with modes of up to 110i cm⁻¹ came out at 0.3 to 1.9 times their measured conductivities.", "Its harmonic spectrum, by frozen waves, leaves it unsettled whether any mode is imaginary. The lowest came out at 36i cm⁻¹ at q = (1/2, 1/2, 0)."]}, "run_times": {"this_property": ["Drawing of randomly displaced supercells: 27 s on 4 vCPUs (AMD EPYC).", "r²SCAN+rVV10 single point, 40 runs (spin-polarised): from 25 s (336 atoms, 1 k-point) to 2.2 min (560 atoms, 2 k-points) on 16 vCPUs (AMD EPYC), summing to 45 min.", "PBEsol+U single point, 2 runs (112 atoms, spin-polarised): 17 s (16 k-points) and 24 s (36 k-points) on 16 vCPUs (AMD EPYC).", "PBEsol+U relaxation (112 atoms, 16 k-points, spin-polarised, 11 steps): 58 s on 16 vCPUs (AMD EPYC).", "PBEsol+U single point with band energies, 2 runs (112 atoms, 36 k-points, spin-polarised): 91 s (bands at 26 k-points) and 2.3 min (bands at 54 k-points) on 16 vCPUs.", "PBEsol+U DFPT permittivity and Born charges with their ground state (112 atoms, 16 k-points, further k-points of its own for the field's response, spin-polarised): 3.8 min on 16 vCPUs (Intel Xeon).", "phono3py, harmonic phonons, after a fit of force constants to given forces (56 atoms, 63 q-points): 16 min on 32 vCPUs (AMD EPYC).", "phono3py, phonon Boltzmann transport by relaxation times with three-phonon scattering, after a fit of force constants to given forces (56 atoms, 63 q-points): 20 min on 32 vCPUs (Intel Xeon).", "Together these used 34 vCPU-hours."]}}